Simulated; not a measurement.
{"formula": "C8H4F4O", "space_group": "P2_1/c", "property": "orbital make-up of the electronic states", "method": {"name": "r²SCAN+rVV10, with Löwdin's projections of the states", "program": "our DFT code", "known_error": "In our tests on 61 crystals, our DFT code and VASP agreed within 0.05 eV on a centre and 1 point on a share nine times in ten, but another choice of orbitals often changes a share by 10 to 60% of itself, and typically moves a centre by 0.1 eV, or by 0.3 for an early metal's d and 0.7 for a metal's p."}, "notes": ["Our DFT code projects the states on free atoms' orbitals, made orthogonal by Löwdin's method, and our own script averages over energy, so counts and shares are approximate.", "A shell's centre is the mean energy of the middle 80% of its filled states, over all its element's atoms, and its marks are the means around their 10% and 90% points. Its count includes its share of the bonds, so a formally empty shell has one too.", "What a shell has below the lowest energy that is counted, as in the 2s bands of N, O and F, is left out, so its count can be short.", "Energies are from the valence-band top, and states are counted down to −12 eV. A shell may have gaps between its marks, so its centre is a mean and needn't be a level. Weight in a distant band can pull a mark far out, and the centre too.", "The shares of the highest filled and the lowest empty state are means over any states that are degenerate with them. Those within 0.3 eV can differ, since a flatter band nearby can outweigh that state.", "The rest of the states lies in shells that aren't named, such as most elements' outer s, or in no orbital, as between the atoms.", "The remaining notes are on the crystal's structure and ground state.", "In a crystal of molecules, the gap in r²SCAN+rVV10 was typically 35 to 45% narrower than by G₀W₀ in our tests."], "structure": {"cell": {"a": 10.132, "b": 9.408, "c": 7.533, "beta": 101.54}, "sites": [["C", "4e", 0.0896, 0.2079, 0.3697], ["C", "4e", 0.151, 0.1621, 0.9145], ["C", "4e", 0.162, 0.0859, 0.4283], ["C", "4e", 0.2824, 0.1557, 0.0184], ["C", "4e", 0.2836, 0.6194, 0.5012], ["C", "4e", 0.293, 0.0876, 0.527], ["C", "4e", 0.3516, 0.0223, 0.0766], ["C", "4e", 0.3522, 0.2181, 0.5737], ["H", "4e", -0.0123, 0.2004, 0.2926], ["H", "4e", 0.0948, 0.0665, 0.8697], ["H", "4e", 0.3458, -0.0103, 0.5684], ["H", "4e", 0.453, 0.2233, 0.6547], ["O", "4e", 0.4586, 0.0134, 0.1826], ["F", "4e", 0.1019, 0.5409, 0.8882], ["F", "4e", 0.1699, 0.6413, 0.5648], ["F", "4e", 0.2493, 0.6206, 0.3194], ["F", "4e", 0.3654, 0.7292, 0.5518]], "relaxed_in": "r²SCAN+rVV10", "starting_structure": "a measured one from the Crystallography Open Database"}, "values": {"filled_shells": {"C 2p": {"electrons_per_atom": 2.5, "centre_eV": -4.68, "lower_mark_eV": -9.5, "upper_mark_eV": -0.4}, "H 1s": {"electrons_per_atom": 0.7, "centre_eV": -5.25, "lower_mark_eV": -9.3, "upper_mark_eV": -2.3}, "O 2p": {"electrons_per_atom": 4.5, "centre_eV": -3.1, "lower_mark_eV": -6.2, "upper_mark_eV": -0.3}, "F 2p": {"electrons_per_atom": 5.2, "centre_eV": -5.6, "lower_mark_eV": -9.2, "upper_mark_eV": -3.6}}, "shares_within_0.3_eV_of_the_valence_band_top_percent": {"C 2p": 76, "O 2p": 16, "F 2p": 7, "the rest": 1}, "shares_within_0.3_eV_of_the_conduction_band_bottom_percent": {"C 2p": 70, "O 2p": 23, "F 2p": 5, "the rest": 3}, "shares_of_the_highest_filled_state_percent": {"C 2p": 81, "F 2p": 10, "O 2p": 8, "the rest": 1}, "shares_of_the_lowest_empty_state_percent": {"C 2p": 69, "O 2p": 24, "F 2p": 5, "the rest": 3}}, "ground_state": {"method": "r²SCAN+rVV10", "program": "our DFT code", "energy_above_hull_meV_per_atom": 281, "magnetic_order": "none"}, "notes_on_the_results": {"notes": ["The remaining notes are on the crystal's structure and ground state.", "Its volume ends 8% smaller than in the measured structure from which it began. The calculation leaves out thermal and zero-point expansion."]}, "run_times": {"this_property": ["Our DFT code, r²SCAN+rVV10 single point with density of states (68 atoms, 36 k-points, 288-point k-mesh for the density of states): 90 s on 16 vCPUs (AMD EPYC)."]}}